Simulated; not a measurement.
{"formula": "Y3Al5O12", "space_group": "Ia-3d", "property": "a dopant's or impurity's charge states, levels and formation energy", "of": {"defect": "Cu on Al's site", "site": ["Al", "16a", 0, 0, 0]}, "series": ["Guests on Al's site in Y3Al5O12 (Ia-3d)", "Cu on Al's site in different crystals"], "results": {"r²SCAN": {"method": {"name": "r²SCAN supercell at one k-point, searched from several starting structures in PBEsol, corrected for its size, and set against HSE06's band edges, with the energies of the states that are stable or nearly so from a larger supercell of 160 atoms", "program": "VASP 6.6.1 for the supercells and the alignment of the band edges, and our DFT code for the host's permittivities, gap in HSE06 and competing phases, with our own scripts for the search, the relaxations and the size correction", "known_error": "As it's run here, against 45 measured levels of 3d metals on a site (19 in Si or Ge), this method was 0.21 eV off on average, or 17% of the gap (101% at worst), and mostly too high, where guessing mid-gap is 24% off. Any that it didn't find in the gap (8) count as at its edge. That missed our pass mark, since it often mistook the change from one guest to another. As it's run here, 30 levels of 3d metals were 0.19 eV from measured ones on average, or 22% of their mean depth, and mostly too high. Any that it didn't find in the gap (1) count as at its edge. The tests of the method as it's run here weren't blind: the calculation, and our rules for which values count, were refined after results on those cases had been seen, though nothing was fitted to them. With earlier builds and no larger supercell, a blind test passed our mark on 28 levels of Ti to Cu, nearly all in tetrahedral semiconductors, whose depths were 0.18 eV from measured ones on average (21% of the mean depth), though both in gaps of over 3.5 eV were 0.8 eV too high. Formation energies were checked only for 8 interstitial 3d metals in Si, and were 0.43 eV (16%) from measured ones on average, and mostly too low.", "formation_energies": "They are VASP's, all lowered by 0.13 eV, which is our DFT code's difference from it on single points at a charge of −1, each with its own elements. That is because VASP's PAW files here are lighter."}, "values": {"host_band_gap_in_HSE06_eV": 6.25, "stable_charges": [2, 1, 0, -1, -2], "transition_levels": [{"charges": "+2/+1", "above_valence_band_eV": 0.57, "below_conduction_band_eV": 5.68}, {"charges": "+1/0", "above_valence_band_eV": 0.98, "below_conduction_band_eV": 5.27}, {"charges": "0/-1", "above_valence_band_eV": 3.04, "below_conduction_band_eV": 3.21}, {"charges": "-1/-2", "above_valence_band_eV": 5.09, "below_conduction_band_eV": 1.17}], "formation_energy_with_fermi_level_at_valence_band_top_eV": {"+2": -0.58, "+1": -0.01, "0": 0.98, "-1": 4.02, "-2": 9.11}, "formation_energy_with_fermi_level_in_mid_gap_eV": 0.89, "growth_for_these_energies": {"favours_the_defect": "most", "chemical_potentials_from_elements_at_0_K_eV": {"Cu": -0.47, "Al": -6.85}, "in_equilibrium_with": ["O₂ gas at 1000 K and 1 bar", "solid YCu₂O₄ from the Materials Project", "solid YAlO₃ from the Materials Project"]}, "unpaired_electrons": {"+2": 0, "+1": 1, "0": 2, "-1": 1, "-2": 0}, "capture_of_a_carrier": {"charge_before": 0, "captures": "electron", "zero_phonon_line_eV": 3.21, "relaxation_energy_eV": 1.01, "mean_phonon_energy_meV": 73, "huang_rhys_factor": 13.9, "classical_barrier_to_nonradiative_capture_eV": 1.2, "emission_peak_if_radiative_eV": 2.2, "emission_width_at_300_K_eV": 0.68}}, "bader_charges": {"method": "Bader's partition of r²SCAN's density in our DFT code, on VASP's structures and spins, in units of e. They are usually much smaller than formal charges.", "by_the_cell's_charge": {"+2": {"guest": 1.59, "atom_that_it_replaces": 2.61, "nearest_neighbours": [{"element": "O", "count": 6, "mean_charge": -1.3, "in_the_perfect_crystal": -1.64}]}, "+1": {"guest": 1.56, "atom_that_it_replaces": 2.61, "nearest_neighbours": [{"element": "O", "count": 6, "mean_charge": -1.37, "in_the_perfect_crystal": -1.64}]}, "0": {"guest": 1.52, "atom_that_it_replaces": 2.61, "nearest_neighbours": [{"element": "O", "count": 6, "mean_charge": -1.46, "in_the_perfect_crystal": -1.64}]}, "−1": {"guest": 1.26, "atom_that_it_replaces": 2.61, "nearest_neighbours": [{"element": "O", "count": 6, "mean_charge": -1.53, "in_the_perfect_crystal": -1.64}]}, "−2": {"guest": 0.76, "atom_that_it_replaces": 2.61, "nearest_neighbours": [{"element": "O", "count": 6, "mean_charge": -1.56, "in_the_perfect_crystal": -1.64}]}}}, "second_code": {"method": "Our DFT code repeated the stable states in r²SCAN as single points on VASP's structures and spins, with its own PAW files and its own energies of the elements. It then searched each for a lower electronic state, with the spin free and the atoms held. The structures, the band edges, any change in a larger supercell and any hydrogen-like estimate are taken from the first calculation, so those aren't checked.", "levels_above_valence_band": {"(+2/+1)": {"VASP_eV": 0.57, "dft_eV": 0.59, "difference_as_percent_of_the_gap": 0.3}, "(+1/0)": {"VASP_eV": 0.98, "dft_eV": 1.0, "difference_as_percent_of_the_gap": 0.3}, "(0/−1)": {"VASP_eV": 3.04, "dft_eV": 3.1, "difference_as_percent_of_the_gap": 0.9}, "(−1/−2)": {"VASP_eV": 5.09, "dft_eV": 5.15, "difference_as_percent_of_the_gap": 1.0}}, "formation_energy_from_the_elements_in_mid_gap": {"VASP_eV": 7.39, "dft_eV": 7.27, "difference_as_percent": -1.7}, "search_by_charge": {"+2": "It found no state more than 0.05 eV lower.", "+1": "It found no state more than 0.05 eV lower.", "0": "It found no state more than 0.05 eV lower.", "−1": "It found no state more than 0.05 eV lower.", "−2": "It found no state more than 0.05 eV lower."}}, "g0w0": {"method": "Our DFT code ran G₀W₀ from r²SCAN, without spin–orbit coupling, on the host's own cell, with a k-mesh of 2×2×2, and on the defect's closed shells, with the supercell's 80 sites and one k-point. A closed shell's quasiparticle gives the level with the atoms held, and our own code corrects that for the cell's size, taking its charge as a point. VASP's energy of the relaxation that follows is added where an electron leaves, and subtracted where one arrives. A level that takes several electrons at once is the mean of its steps. These levels weren't converged in the cell's size or checked against measurements, and a d or f level can depend strongly on the functional from which G₀W₀ starts.", "host's_gap_eV": 7.38, "levels": {"(+2/+1)": {"r²SCAN's_level_as_percent_of_HSE06's_gap": 9, "doubt": "Our DFT code warned of this quasiparticle, or it mixes several of r²SCAN's orbitals.", "G₀W₀'s_level_above_its_valence_band_eV": 0.72, "as_percent_of_its_gap": 10, "steps": [{"from_charge": 2, "to_charge": 1, "G₀W₀'s_level_with_the_atoms_held_eV": 1.28, "r²SCAN's_relaxation_energy_eV": 0.59, "change_in_a_larger_supercell_eV": 0.03}]}, "(−1/−2)": {"r²SCAN's_level_as_percent_of_HSE06's_gap": 81, "doubt": "Our DFT code warned of this quasiparticle, or it mixes several of r²SCAN's orbitals.", "G₀W₀'s_level_above_its_valence_band_eV": 6.57, "as_percent_of_its_gap": 89, "steps": [{"from_charge": -2, "to_charge": -1, "G₀W₀'s_level_with_the_atoms_held_eV": 5.36, "r²SCAN's_relaxation_energy_eV": 1.26, "change_in_a_larger_supercell_eV": -0.05}]}}}}, "HSE06": {"method": {"name": "HSE06 supercell at one k-point, with the atoms relaxed from where r²SCAN left them after a search in PBEsol, and also from where the other hybrid did, and corrected for its size, with r²SCAN's changes of energy in a larger supercell of 160 atoms", "program": "Our DFT code, after the semilocal runs in VASP 6.6.1, with our own scripts for the search, the relaxations and the size correction", "known_error": "As it's run here, against 45 measured levels of 3d metals on a site (19 in Si or Ge), this method was 0.18 eV off on average, or 16% of the gap (101% at worst), where guessing mid-gap is 24% off. Any that it didn't find in the gap (7) count as at its edge. That missed our pass mark, since it often mistook the change from one guest to another. As it's run here, 30 levels of 3d metals were 0.18 eV from measured ones on average, or 21% of their mean depth. Any that it didn't find in the gap (5) count as at its edge. The tests of the method as it's run here weren't blind: the calculation, and our rules for which values count, were refined after results on those cases had been seen, though nothing was fitted to them."}, "values": {"host_band_gap_eV": 6.28, "stable_charges": [2, 1, 0, -1, -2], "transition_levels": [{"charges": "+2/+1", "above_valence_band_eV": 0.0, "below_conduction_band_eV": 6.28}, {"charges": "+1/0", "above_valence_band_eV": 0.34, "below_conduction_band_eV": 5.95}, {"charges": "0/-1", "above_valence_band_eV": 2.47, "below_conduction_band_eV": 3.81}, {"charges": "-1/-2", "above_valence_band_eV": 5.15, "below_conduction_band_eV": 1.14}], "capture_of_a_carrier": {"charge_before": 0, "captures": "electron", "zero_phonon_line_eV": 3.81, "relaxation_energy_eV": 1.22, "mean_phonon_energy_meV": 75, "huang_rhys_factor": 16.2, "classical_barrier_to_nonradiative_capture_eV": 1.37, "emission_peak_if_radiative_eV": 2.59, "emission_width_at_300_K_eV": 0.76}}}, "DD-RSH-CAM": {"method": {"name": "DD-RSH-CAM supercell at one k-point, with the atoms relaxed from where r²SCAN left them after a search in PBEsol, and also from where the other hybrid did, and corrected for its size, with r²SCAN's changes of energy in a larger supercell of 160 atoms", "program": "Our DFT code, after the semilocal runs in VASP 6.6.1, with our own scripts for the search, the relaxations and the size correction", "known_error": "As it's run here, against 42 measured levels of 3d metals on a site (19 in Si or Ge), this method was 0.23 eV off on average, or 19% of the gap (89% at worst), where guessing mid-gap is 24% off. Any that it didn't find in the gap (7) count as at its edge. That missed our pass mark, since it often mistook the change from one guest to another. It gave no value for 3 more. As it's run here, 27 levels of 3d metals were 0.44 eV from measured ones on average, or 51% of their mean depth. We count that as a miss. Any that it didn't find in the gap (7) count as at its edge. It gave no value for 3 more, which may be the harder ones. The tests of the method as it's run here weren't blind: the calculation, and our rules for which values count, were refined after results on those cases had been seen, though nothing was fitted to them."}, "values": {"host_band_gap_eV": 8.08, "stable_charges": [2, 1, 0, -1, -2], "transition_levels": [{"charges": "+2/+1", "above_valence_band_eV": 0.88, "below_conduction_band_eV": 7.2}, {"charges": "+1/0", "above_valence_band_eV": 1.37, "below_conduction_band_eV": 6.71}, {"charges": "0/-1", "above_valence_band_eV": 3.22, "below_conduction_band_eV": 4.86}, {"charges": "-1/-2", "above_valence_band_eV": 7.26, "below_conduction_band_eV": 0.82}], "capture_of_a_carrier": {"charge_before": 0, "captures": "electron", "zero_phonon_line_eV": 4.86, "relaxation_energy_eV": 1.43, "mean_phonon_energy_meV": 77, "huang_rhys_factor": 18.5, "classical_barrier_to_nonradiative_capture_eV": 2.06, "emission_peak_if_radiative_eV": 3.43, "emission_width_at_300_K_eV": 0.82}}}}, "formation_energy_from_the_elements_in_mid_gap": {"about": "The guest comes from its element at 0 K, and any atom that it replaces returns to its own, so no compound limits their chemical potentials. The Fermi level is in the middle of HSE06's gap, and each method has its own lowest charge there. The elements have r²SCAN's structures and magnetic orders in each method, but for weak moments and moves worth under 0.05 eV, and any change that r²SCAN found in a larger supercell is added in each. Unless it's noted otherwise, the r²SCAN and rev-vdW-DF2 values are VASP's, shifted by our DFT code's difference from it on single points in r²SCAN. The HSE06 value comes from the same code and supercells as its levels, with no dispersion forces. The rev-vdW-DF2 value comes from single points in VASP on r²SCAN's structures and spins, at each charge within 0.5 eV of the lowest in r²SCAN. HSE06's and rev-vdW-DF2's formation energies haven't been checked against measurements.", "r²SCAN": {"program": "VASP, shifted towards our DFT code", "charge": -1, "energy_eV": 7.27}, "HSE06": {"program": "our DFT code", "charge": -1, "energy_eV": 6.81, "by_charge_with_fermi_level_at_valence_band_top_eV": {"+2": 7.14, "+1": 7.14, "0": 7.48, "−1": 9.95, "−2": 15.1}}, "rev-vdW-DF2": {"program": "VASP, shifted towards our DFT code", "charge": -1, "energy_eV": 7.35}, "agreement": {"on_the_sign": "they agree", "spread_eV": 0.54, "spread_as_percent_of_the_mean_size": 8}}, "explaining_quantities": {"about": "These are for the first supercell, and the charges that came out stable, except those whose energy is only an estimate. Each functional relaxes from the last one's structure, and stops once it's predicted to gain under 8 meV more (16 in r²SCAN, after its first step), so distances may be a few hundredths of an Å off its own minimum, or still the last one's. One k-point can split bonds that should be equal, by as much as 6% for a soft centre in a narrow gap, and so a splitting of that size doesn't show a real distortion. A guest's move off its site may be false too. Orbitals are Kohn–Sham ones at the supercell's one k-point, which misses the band edges, and count from that functional's own valence-band top with no correction for the cell's charge, so they aren't transition levels. The nearest atoms needn't all be bonded.", "host_band_edges_on_r²SCAN's_structure_with_the_mean_potentials_aligned": {"r²SCAN": {"valence_band_top_eV": 0.0, "conduction_band_bottom_eV": 5.12}, "HSE06": {"valence_band_top_eV": -0.83, "conduction_band_bottom_eV": 5.42}}, "host_static_permittivity_in_r²SCAN_principal_values": [11.2, 11.2, 11.2], "r²SCAN": {"moments_and_shares": "within VASP's atomic spheres", "nearest_atoms_of_the_replaced_atom_Å": {"O": [1.92, 1.92, 1.92, 1.92, 1.92, 1.92]}, "by_charge": {"+2": {"no_atom_moved_in_this_functional": true, "nearest_atoms_Å": {"O": [1.91, 1.92, 1.92, 1.92, 1.92, 1.92]}, "guest_off_its_site_Å": 0.0, "largest_move_of_a_host_atom_Å": 0.06, "the_cell's_moment_μB": 0, "highest_filled_orbital": {"eV": -0.18, "percent_on_the_guest": 0}, "lowest_empty_orbital": {"eV": 0.27, "percent_on_the_guest": 34}}, "+1": {"no_atom_moved_in_this_functional": true, "nearest_atoms_Å": {"O": [1.9, 1.9, 1.97, 1.97, 1.98, 1.98]}, "guest_off_its_site_Å": 0.0, "largest_move_of_a_host_atom_Å": 0.06, "the_cell's_moment_μB": 1, "moment_on_the_guest_μB": 0.5, "highest_filled_orbital": {"eV": 0.13, "percent_on_the_guest": 27}, "lowest_empty_orbital": {"eV": 0.39, "percent_on_the_guest": 35}}, "0": {"no_atom_moved_in_this_functional": true, "nearest_atoms_Å": {"O": [1.99, 1.99, 1.99, 1.99, 2.0, 2.0]}, "guest_off_its_site_Å": 0.0, "largest_move_of_a_host_atom_Å": 0.08, "the_cell's_moment_μB": 2, "moment_on_the_guest_μB": 1.01, "highest_filled_orbital": {"eV": 0.23, "percent_on_the_guest": 26}, "lowest_empty_orbital": {"eV": 1.91, "percent_on_the_guest": 58}}, "-1": {"no_atom_moved_in_this_functional": true, "nearest_atoms_Å": {"O": [2.01, 2.01, 2.02, 2.02, 2.2, 2.2]}, "guest_off_its_site_Å": 0.0, "largest_move_of_a_host_atom_Å": 0.3, "the_cell's_moment_μB": 1, "moment_on_the_guest_μB": 0.71, "highest_filled_orbital": {"eV": 2.34, "percent_on_the_guest": 73}, "lowest_empty_orbital": {"eV": 3.29, "percent_on_the_guest": 76}}, "-2": {"nearest_atoms_Å": {"O": [2.17, 2.17, 2.19, 2.2, 2.2, 2.21]}, "guest_off_its_site_Å": 0.03, "largest_move_of_a_host_atom_Å": 0.29, "the_cell's_moment_μB": 0, "highest_filled_orbital": {"eV": 4.47, "percent_on_the_guest": 90}, "lowest_empty_orbital": {"eV": 5.46, "percent_on_the_guest": 1}}}}, "HSE06": {"moments_and_shares": "Hirshfeld's and Voronoi's, in our DFT code", "nearest_atoms_of_the_replaced_atom_Å": {"O": [1.93, 1.93, 1.92, 1.93, 1.93, 1.93]}, "by_charge": {"+2": {"guest_off_its_site_Å": 0.0, "largest_move_of_a_host_atom_Å": 0.08, "the_cell's_moment_μB": 0, "highest_filled_orbital": {"eV": -0.18, "percent_on_the_guest": 0}, "lowest_empty_orbital": {"eV": 1.26, "percent_on_the_guest": 31}}, "+1": {"nearest_atoms_Å": {"O": [1.86, 1.86, 1.95, 1.95, 1.96, 1.96]}, "guest_off_its_site_Å": 0.0, "largest_move_of_a_host_atom_Å": 0.07, "the_cell's_moment_μB": 1, "moment_on_the_guest_μB": 0.54, "highest_filled_orbital": {"eV": -0.09, "percent_on_the_guest": 11}, "lowest_empty_orbital": {"eV": 1.39, "percent_on_the_guest": 33}}, "0": {"nearest_atoms_Å": {"O": [1.98, 1.98, 1.98, 1.98, 1.98, 1.98]}, "guest_off_its_site_Å": 0.0, "largest_move_of_a_host_atom_Å": 0.06, "the_cell's_moment_μB": 2, "moment_on_the_guest_μB": 1.13, "highest_filled_orbital": {"eV": 0.04, "percent_on_the_guest": 11}, "lowest_empty_orbital": {"eV": 3.4, "percent_on_the_guest": 56}}, "-1": {"nearest_atoms_Å": {"O": [2.01, 2.01, 2.02, 2.02, 2.2, 2.2]}, "guest_off_its_site_Å": 0.0, "largest_move_of_a_host_atom_Å": 0.29, "the_cell's_moment_μB": 1, "moment_on_the_guest_μB": 0.79, "highest_filled_orbital": {"eV": 1.46, "percent_on_the_guest": 45}, "lowest_empty_orbital": {"eV": 5.41, "percent_on_the_guest": 75}}, "-2": {"nearest_atoms_Å": {"O": [2.19, 2.19, 2.2, 2.21, 2.21, 2.21]}, "guest_off_its_site_Å": 0.02, "largest_move_of_a_host_atom_Å": 0.3, "the_cell's_moment_μB": 0, "highest_filled_orbital": {"eV": 3.88, "percent_on_the_guest": 81}, "lowest_empty_orbital": {"eV": 6.64, "percent_on_the_guest": 0}}}}, "DD-RSH-CAM": {"moments_and_shares": "Hirshfeld's and Voronoi's, in our DFT code", "nearest_atoms_of_the_replaced_atom_Å": {"O": [1.92, 1.92, 1.92, 1.92, 1.92, 1.92]}, "by_charge": {"+2": {"nearest_atoms_Å": {"O": [1.91, 1.91, 2.01, 2.08]}, "guest_off_its_site_Å": 0.16, "largest_move_of_a_host_atom_Å": 0.22, "the_cell's_moment_μB": 0, "moment_on_the_guest_μB": -1.41, "highest_filled_orbital": {"eV": -0.16, "percent_on_the_guest": 0}, "lowest_empty_orbital": {"eV": 3.59, "percent_on_the_guest": 1}}, "+1": {"nearest_atoms_Å": {"O": [1.9, 1.94, 1.95, 1.95, 1.95, 2.07]}, "guest_off_its_site_Å": 0.09, "largest_move_of_a_host_atom_Å": 0.22, "the_cell's_moment_μB": 3, "moment_on_the_guest_μB": 1.42, "highest_filled_orbital": {"eV": -0.14, "percent_on_the_guest": 0}, "lowest_empty_orbital": {"eV": 3.84, "percent_on_the_guest": 1}}, "0": {"nearest_atoms_Å": {"O": [1.97, 1.97, 1.97, 1.97, 1.97, 1.97]}, "guest_off_its_site_Å": 0.0, "largest_move_of_a_host_atom_Å": 0.05, "the_cell's_moment_μB": 2, "moment_on_the_guest_μB": 1.42, "highest_filled_orbital": {"eV": -0.07, "percent_on_the_guest": 0}, "lowest_empty_orbital": {"eV": 6.52, "percent_on_the_guest": 67}}, "-1": {"nearest_atoms_Å": {"O": [2.03, 2.03, 2.04, 2.04, 2.17, 2.18]}, "guest_off_its_site_Å": 0.0, "largest_move_of_a_host_atom_Å": 0.27, "the_cell's_moment_μB": 1, "moment_on_the_guest_μB": 0.89, "highest_filled_orbital": {"eV": 0.8, "percent_on_the_guest": 22}, "lowest_empty_orbital": {"eV": 8.39, "percent_on_the_guest": 0}}, "-2": {"nearest_atoms_Å": {"O": [2.21, 2.21, 2.22, 2.22, 2.23, 2.23]}, "guest_off_its_site_Å": 0.01, "largest_move_of_a_host_atom_Å": 0.32, "the_cell's_moment_μB": 0, "highest_filled_orbital": {"eV": 2.94, "percent_on_the_guest": 73}, "lowest_empty_orbital": {"eV": 8.43, "percent_on_the_guest": 0}}}}}, "structure": {"host": {"relaxed_in": "r²SCAN", "relaxed_by": "our DFT code", "cell": {"a": 12.01}, "sites": [["Y", "24c", 0.125, 0, 0.25], ["Al", "16a", 0, 0, 0], ["Al", "24d", 0.375, 0, 0.25], ["O", "96h", 0.0307, 0.0504, 0.649]], "starting_structure": "a measured one from the Crystallography Open Database"}, "defect_in_r²SCAN": {"supercell_vectors_Å": [[6.005, 6.005, -6.005], [6.005, 6.005, 6.005], [6.005, -6.005, -6.005]], "the_16_nearest_atoms_from_the_guest_by_charge_Å": {"+2": [["O", -1.79, 0.35, -0.59], ["O", 0.34, -0.6, -1.79], ["O", 1.79, -0.35, 0.59], ["O", -0.59, -1.79, 0.35], ["O", 0.59, 1.79, -0.35], ["O", -0.35, 0.6, 1.79], ["Al", 1.52, 0.03, -3.01], ["Al", -3.01, 1.52, 0.04], ["Al", 0.04, -3.01, 1.52], ["Al", 3.01, -1.53, -0.04], ["Al", -0.04, 3.01, -1.53], ["Al", -1.53, -0.04, 3.01], ["Y", 3.05, 1.53, 0.0], ["Y", -0.01, 3.05, 1.53], ["Y", 1.53, 0.0, 3.06], ["Y", -3.06, -1.53, 0.0]], "+1": [["O", -0.6, -1.77, 0.36], ["O", 0.59, 1.77, -0.36], ["O", 0.36, -0.63, -1.83], ["O", -0.36, 0.63, 1.83], ["O", -1.84, 0.36, -0.64], ["O", 1.84, -0.36, 0.64], ["Al", -0.03, 3.0, -1.52], ["Al", 0.03, -3.0, 1.52], ["Al", 1.52, 0.02, -3.02], ["Al", -1.52, -0.02, 3.02], ["Al", 3.02, -1.52, -0.02], ["Al", -3.02, 1.52, 0.02], ["Y", 0.0, 3.03, 1.52], ["Y", 0.0, -3.03, -1.52], ["Y", 1.52, 0.01, 3.04], ["Y", -1.52, -0.01, -3.04]], "0": [["O", -1.84, 0.37, -0.66], ["O", 1.84, -0.37, 0.66], ["O", -0.66, -1.84, 0.37], ["O", 0.66, 1.84, -0.37], ["O", 0.37, -0.66, -1.85], ["O", -0.37, 0.66, 1.85], ["Y", 1.5, 0.0, 3.01], ["Y", -1.5, 0.0, -3.01], ["Y", -3.01, -1.5, 0.0], ["Y", -0.01, -3.01, -1.5], ["Y", 3.01, 1.5, 0.0], ["Y", 0.0, 3.01, 1.51], ["Al", 0.0, 3.02, -1.51], ["Al", 0.0, -3.02, 1.51], ["Al", -1.51, -0.01, 3.02], ["Al", 3.02, -1.51, -0.01]], "-1": [["O", -1.85, 0.38, -0.67], ["O", 1.85, -0.37, 0.67], ["O", -0.38, 0.69, 1.86], ["O", 0.38, -0.69, -1.86], ["O", 0.78, 2.02, -0.38], ["O", -0.78, -2.02, 0.38], ["Y", 1.49, 0.0, 2.97], ["Y", -1.49, 0.0, -2.97], ["Y", -2.97, -1.51, 0.0], ["Y", 2.97, 1.51, 0.0], ["Y", -0.02, -2.99, -1.48], ["Y", 0.02, 3.0, 1.48], ["Al", -1.5, 0.01, 3.02], ["Al", 1.5, 0.0, -3.02], ["Al", 3.02, -1.5, 0.0], ["Al", -3.02, 1.51, 0.0]], "-2": [["O", -0.77, -1.99, 0.37], ["O", -0.39, 0.8, 1.99], ["O", 2.02, -0.39, 0.76], ["O", -2.0, 0.41, -0.81], ["O", 0.78, 2.01, -0.42], ["O", 0.4, -0.77, -2.03], ["Y", 1.48, 0.02, 2.92], ["Y", -2.94, -1.46, -0.03], ["Y", 0.01, 2.96, 1.45], ["Y", 0.0, -2.93, -1.5], ["Y", 2.95, 1.49, -0.02], ["Y", -1.47, 0.01, -2.97], ["Al", -1.51, 0.03, 3.05], ["Al", -0.01, -3.06, 1.49], ["Al", -3.07, 1.53, -0.04], ["Al", 3.08, -1.5, -0.01]]}}}, "notes": {"on all the methods": ["Charges from +2 to −4 were calculated, in a supercell of 80 atoms whose images lie 10.4 Å apart. There, at one mean-value k-point, away from Γ, VASP relaxed 90 defect structures with PBEsol, and then, with r²SCAN, the best at each charge that the defect held. A relaxation stops, often at its first step in the second functional, once it is predicted to gain under 4 meV more in the first or 8 meV in the second (16 after its first step), and that gain is counted. One that runs out of steps may have up to 50 meV left. The size correction (after Kumagai and Oba) uses a static permittivity of 11.2. Of the structures in PBEsol, 20 began from random distortions on the reported site, at charges of +2, +1, 0, −1 and −2. Where PBEsol left other forms near the best there, the lowest few were relaxed in r²SCAN too. That stage found no clearly lower state that is counted. Each of two sites of Al had its own search through the charges. The numbers here are for the site Al1, on which the defect costs least in r²SCAN, to within 0.05 eV, at a charge of 0.", "The levels on the other site are only for information, and are from r²SCAN's energies in the first supercell, counted from HSE06's valence-band top. On Al2 it costs 0.16 eV less in mid-gap, and has (+3/+1) at 0.46 eV; (+1/0) at 1.30 eV; (0/−1) at 2.39 eV; (−1/−2) at 4.10 eV.", "Only the nearest neighbours are listed, so longer bonds may be left out.", "An element's sites are numbered in the order in which the structure lists them.", "Every value leaves out spin–orbit coupling, which in r²SCAN hardly changes the host's gap.", "The host was relaxed with its symmetry kept. On a coarser k-mesh that both codes took, VASP's gap with the supercell's PAW files differs from our DFT code's in HSE06 by +0.012 eV (+0.2%).", "DD-RSH-CAM's share of exact exchange comes from the electronic permittivity in r²SCAN, and wasn't made self-consistent. Fitted to the screening in the random-phase approximation on r²SCAN's bands, its inverse range is 1.45 Å⁻¹.", "The search can still miss a lower structure. In 91 settled defects of a random sample, twelve further random starting structures at each charge that they held lowered the least energy at some Fermi level by over 0.1 eV in 11, in r²SCAN's first supercell. The median of those falls was 0.4 eV (17% of the gap), and the largest 1.9 eV. Counting unstable charges too, 27 of 424 states fell by over 0.1 eV. This record's values include no such further random structures.", "To scale any error here, 0.1 eV is 1.6% of this crystal's gap in HSE06. The tests and other runs of ours that the methods' notes cite mostly used earlier builds of the programs."], "on r²SCAN": ["Aligned by the mean electrostatic potential, HSE06's valence-band top lies 0.83 eV below r²SCAN's, and its conduction-band bottom 0.31 eV above r²SCAN's, whose gap is 5.12 eV with the supercell's settings. Unless it is said below, a deep level stays put while those edges move, so its depth changes by that edge's shift.", "With r²SCAN, VASP also relaxed the states that are stable or nearly so in a larger supercell, of 160 atoms whose images lie 12.0 Å apart, and corrected them likewise. That changed their energies by −0.03 eV at +2, −0.01 eV at +1, −0.01 eV at 0, −0.02 eV at −1 and −0.08 eV at −2. The results include those changes, while the structures and the relaxation that follows a capture are the first cell's. Any other charge takes the change of the nearest one that was repeated. Counting from the valence-band top, the first cell alone gave (+2/+1) at 0.55 eV; (+1/0) at 0.99 eV; (0/−1) at 3.06 eV; (−1/−2) at 5.14 eV.", "At a charge of −2, it has 6 O at 2.17 to 2.21 Å, where Al had 6 O at 1.92 Å. At a charge of −1, with one unpaired electron and 72% of the atoms' spin on one Cu, it has 6 O at 2.01 to 2.20 Å, where Al had 6 O at 1.92 Å. At a charge of 0, with two unpaired electrons and 53% of the atoms' spin on one Cu, it has 6 O at 1.99 Å, where Al had 6 O at 1.92 Å. At a charge of +1, with one unpaired electron and 45% of the atoms' spin on one Cu, it has 6 O at 1.90 to 1.98 Å, where Al had 6 O at 1.92 Å. At a charge of +2, it has 6 O at 1.92 Å, where Al had 6 O at 1.92 Å.", "At a charge of 0 the defect can capture an electron from the conduction-band bottom, which frees 3.21 eV. The atoms then move, by 1.7 amu^½ Å in mass-weighted distance, and give 1.01 eV to phonons, so the emission peaks at 2.20 eV. Of that relaxation, 0.40 eV is the correction for the cell's size, mostly for the ions' polarisation beyond it. The motion and its forces are only those within the cell. By the forces that set off that motion, the phonons' mean energy is 73 meV, and so the Huang–Rhys factor is 14. That makes the band 0.64 eV wide at half its height in the cold, and 0.68 eV at 300 K. The two states' parabolas cross 1.2 eV up, which is the classical barrier to capture without light. Any error in HSE06's gap passes into these energies. Stiff modes rule the phonons' mean energy, so the Huang–Rhys factor is a lower bound. This isn't the light of a transition within Cu's own d or f shells, which wasn't calculated. The electron is taken from its band's edge, though by this method it first traps itself in this crystal, by perhaps 0.25 eV, which would lower the zero-phonon line by as much. In our tests of an earlier version of this method in GaN, emission peaks were 0.15 to 0.9 eV too low, or 4 to 26% of its gap.", "Where Cu has a partly filled d or f shell, its levels are less sure, since r²SCAN misplaces such a shell.", "O₂ is taken as no richer than at 1000 K and 1 bar, and all else is at 0 K. With the Fermi level less than 0.29 eV above the valence-band top, or less than 2.24 eV below the conduction-band bottom, its energy is below zero, so it would form until it had pushed the Fermi level back.", "The level (+2/+1) lies inside r²SCAN's own valence band, and would leave the gap if it moved with that edge to HSE06's. By this method, the last hole at a charge of +2 is bound hardly more deeply, if at all, than one that traps itself in the perfect crystal, which gains 0.66 eV with its self-interaction avoided. So it may belong or pass to the host, and that charge may not be stable. HSE06 often makes so wide a gap too narrow, by a few tenths of an eV or, in the widest, by over 2 eV, so levels may lie further from one edge or both than is given, and one just inside the true gap may be missed. The edges' error also passes into the formation energies of charged states, and of those with a shallow or localised carrier.", "The chemical potentials rest on energies at 0 K in r²SCAN, by our DFT code, of the elements, the host and any competing phases, each relaxed within its symmetry and searched for lower magnetic states in small cells. Those phases were picked from lists of known and predicted crystals by earlier calculations and learned potentials' estimates, so one may have been missed. Unmeasured cells that seem to be only the host with a little of the guest weren't counted.", "The potentials depend on a compound of which our lists have no measured structure. If it isn't really so stable, the defect would usually cost less."], "on HSE06": ["Our DFT code then relaxed the perfect cell and seven of the defect's structures in HSE06, on the same lattice. The perfect cell's atoms moved by up to 0.01 Å, which gained 0.02 eV, and the defect's structures were given the same moves beforehand. The valence-band top and the gap of 6.28 eV are HSE06's by our DFT code for the crystal's own cell, whose atoms were relaxed likewise, but on a k-mesh and with its symmetry kept. That widened the gap by 0.03 eV.", "At each structure's end our DFT code searched for a lower electronic state, with the net spin free. The atoms were held in that search, so it can miss a state that is lower only once they have moved. For the states that count it found none more than 0.03 eV lower.", "At a charge of +2 the defect was also relaxed from the structure and spin that it has in DD-RSH-CAM, which gave no clearly lower state that it holds tightly. At a charge of +1 the defect was also relaxed from the structure and spin that it has in DD-RSH-CAM, which gave no clearly lower state that it holds tightly.", "With r²SCAN, VASP also relaxed the states that are stable or nearly so in a larger supercell, of 160 atoms whose images lie 12.0 Å apart, and corrected them likewise. That changed their energies by −0.03 eV at +2, −0.01 eV at +1, −0.01 eV at 0, −0.02 eV at −1 and −0.08 eV at −2. HSE06 wasn't run in that cell, and its energies at those charges are given the same changes. Any other charge takes the change of the nearest one that was repeated.", "As the Fermi level rises through the gap, the defect's charge goes from +2 to +1, then 0, then −1, then −2. (+2/+1) lies 0.00 eV above the valence-band top and 6.28 eV below the conduction-band bottom. (+1/0) lies 0.34 eV above the valence-band top and 5.95 eV below the conduction-band bottom. (0/−1) lies 2.47 eV above the valence-band top and 3.81 eV below the conduction-band bottom. (−1/−2) lies 5.15 eV above the valence-band top and 1.14 eV below the conduction-band bottom.", "Counting from the valence-band top, the study from r²SCAN's energies, in HSE06's gap of 6.25 eV on r²SCAN's structure, has (+2/+1) at 0.57 eV; (+1/0) at 0.99 eV; (0/−1) at 3.04 eV; (−1/−2) at 5.09 eV.", "At a charge of −2, it has 6 O at 2.19 to 2.21 Å, where Al had 6 O at 1.93 Å. At a charge of −1, with one unpaired electron and 78% of the atoms' spin on one Cu, it has 6 O at 2.01 to 2.20 Å, where Al had 6 O at 1.93 Å. At a charge of 0, with two unpaired electrons and 57% of the atoms' spin on one Cu, it has 6 O at 1.98 Å, where Al had 6 O at 1.93 Å. At a charge of +1, with one unpaired electron and 45% of the atoms' spin on one Cu, it has 6 O at 1.86 to 1.96 Å, where Al had 6 O at 1.93 Å.", "The defect's own relaxation in HSE06 gained 0.10 eV at +2, 0.04 eV at +1, 0.01 eV at 0, 0.01 eV at −1 and 0.01 eV at −2.", "At a charge of 0 the defect can capture an electron from the conduction-band bottom, which frees 3.81 eV. The atoms then move, by 1.8 amu^½ Å in mass-weighted distance, and give 1.22 eV to phonons, so the emission peaks at 2.59 eV. Of that relaxation, 0.43 eV is the correction for the cell's size, mostly for the ions' polarisation beyond it. The motion and its forces are only those within the cell. By the forces that set off that motion, the phonons' mean energy is 75 meV, and so the Huang–Rhys factor is 16. That makes the band 0.72 eV wide at half its height in the cold, and 0.76 eV at 300 K. The two states' parabolas cross 1.4 eV up, which is the classical barrier to capture without light. Any error in HSE06's gap passes into these energies. Stiff modes rule the phonons' mean energy, so the Huang–Rhys factor is a lower bound. This isn't the light of a transition within Cu's own d or f shells, which wasn't calculated. This hybrid's light, as it's calculated here, wasn't checked against measurement.", "Where Cu has a partly filled d or f shell, its levels are less sure, since its starting structures and spins come from semilocal functionals, and a hybrid too can misplace such a shell. That near the valence-band top, and at so high a charge, (+2/+1) may not lie in the gap at all, given the error of the correction for the cell's size.", "In the study in r²SCAN, the last hole at a charge of +2 is bound hardly more deeply, if at all, than one that traps itself in the perfect crystal, which gains 0.66 eV with its self-interaction avoided. So it may belong or pass to the host, and that charge may not be stable. HSE06 often makes so wide a gap too narrow, by a few tenths of an eV or, in the widest, by over 2 eV, so levels may lie further from one edge or both than is given, and one just inside the true gap may be missed."], "on DD-RSH-CAM": ["Our DFT code then relaxed the perfect cell and seven of the defect's structures in DD-RSH-CAM, on the same lattice. The perfect cell's atoms moved by up to 0.02 Å, which gained 0.08 eV, and the defect's structures were given the same moves beforehand. The valence-band top and the gap of 8.08 eV are DD-RSH-CAM's by our DFT code for the crystal's own cell, whose atoms were relaxed likewise, but on a k-mesh and with its symmetry kept. That widened the gap by 0.01 eV. DD-RSH-CAM's share of exact exchange falls from 100% at short range to 29% at long range, which is the inverse of the crystal's electronic permittivity, and is half way between at 0.3 Å.", "At each structure's end our DFT code searched for a lower electronic state, with the net spin free. The atoms were held in that search, so it can miss a state that is lower only once they have moved. At a charge of +2 the state that counts is that search's, with opposed moments and no net spin, and lies 2.22 eV below the state with no net spin from which the search began, which is part of its gain on relaxing. At a charge of +1 the state that counts is that search's, with three unpaired electrons, and lies 0.08 eV below the state with one unpaired electron from which the search began, which is part of its gain on relaxing.", "At a charge of +2 the defect was also relaxed from the structure and spin that it has in HSE06, which gave no clearly lower state that it holds tightly. At a charge of +1 the defect was also relaxed from the structure and spin that it has in HSE06, which gave no clearly lower state that it holds tightly.", "With r²SCAN, VASP also relaxed the states that are stable or nearly so in a larger supercell, of 160 atoms whose images lie 12.0 Å apart, and corrected them likewise. That changed their energies by −0.03 eV at +2, −0.01 eV at +1, −0.01 eV at 0, −0.02 eV at −1 and −0.08 eV at −2. DD-RSH-CAM wasn't run in that cell, and its energies at those charges are given the same changes. Any other charge takes the change of the nearest one that was repeated.", "As the Fermi level rises through the gap, the defect's charge goes from +2 to +1, then 0, then −1, then −2. (+2/+1) lies 0.88 eV above the valence-band top and 7.20 eV below the conduction-band bottom. (+1/0) lies 1.37 eV above the valence-band top and 6.71 eV below the conduction-band bottom. (0/−1) lies 3.22 eV above the valence-band top and 4.86 eV below the conduction-band bottom. (−1/−2) lies 7.26 eV above the valence-band top and 0.82 eV below the conduction-band bottom.", "Counting from the valence-band top, the study from r²SCAN's energies, in HSE06's gap of 6.3 eV, has (+2/+1) at 0.57 eV; (+1/0) at 0.99 eV; (0/−1) at 3.04 eV; (−1/−2) at 5.09 eV. That puts (+2/+1) 5.68 eV, (+1/0) 5.27 eV, (0/−1) 3.21 eV and (−1/−2) 1.17 eV below HSE06's conduction-band bottom.", "At a charge of −2, it has 6 O at 2.22 Å, where Al had 6 O at 1.92 Å. At a charge of −1, with one unpaired electron and 88% of the atoms' spin on one Cu, it has 6 O at 2.03 to 2.18 Å, where Al had 6 O at 1.92 Å. At a charge of 0, with two unpaired electrons and 70% of the atoms' spin on one Cu, it has 6 O at 1.97 Å, where Al had 6 O at 1.92 Å. At a charge of +1, with three unpaired electrons and 76% of the atoms' spin on one Cu and one O, it has 6 O at 1.90 to 2.07 Å, where Al had 6 O at 1.92 Å.", "The defect's own relaxation in DD-RSH-CAM gained 2.46 eV at +2, 0.82 eV at +1, 0.06 eV at 0, 0.02 eV at −1 and 0.03 eV at −2.", "At a charge of 0 the defect can capture an electron from the conduction-band bottom, which frees 4.86 eV. The atoms then move, by 1.9 amu^½ Å in mass-weighted distance, and give 1.43 eV to phonons, so the emission peaks at 3.43 eV. Of that relaxation, 0.45 eV is the correction for the cell's size, mostly for the ions' polarisation beyond it. The motion and its forces are only those within the cell. By the forces that set off that motion, the phonons' mean energy is 77 meV, and so the Huang–Rhys factor is 18. That makes the band 0.78 eV wide at half its height in the cold, and 0.82 eV at 300 K. The two states' parabolas cross 2.1 eV up, which is the classical barrier to capture without light. Any error in DD-RSH-CAM's gap passes into these energies. Stiff modes rule the phonons' mean energy, so the Huang–Rhys factor is a lower bound. This isn't the light of a transition within Cu's own d or f shells, which wasn't calculated. This hybrid's light, as it's calculated here, wasn't checked against measurement.", "Where Cu has a partly filled d or f shell, its levels are less sure, since its starting structures and spins come from semilocal functionals, and a hybrid too can misplace such a shell.", "In the study in r²SCAN, the last hole at a charge of +2 is bound hardly more deeply, if at all, than one that traps itself in the perfect crystal, which gains 0.66 eV with its self-interaction avoided. So it may belong or pass to the host, and that charge may not be stable. In our tests on oxides of Zn, Cd or main-group metals, DD-RSH-CAM's gap was usually wider than the measured one, in nine of them by 0.7 eV on average. So this gap may be too wide, and levels may lie nearer one edge or both than is given.", "The search can miss holes that are trapped on separate anions, and the hybrid was given a further start for them only where its notes say so, on one choice of atoms. So a state with several holes may lie lower than any here, by some tenths of an eV or more, which would move or add levels on the valence band's side."]}, "run_times": ["HSE06 single point, with a search for lower states, in our DFT code, 2 runs (80 atoms): 205 to 1,797 s each on 8 vCPUs (AMD EPYC, Intel Xeon).", "HSE06 relaxation, with a search for lower states, in our DFT code, 9 runs (80 atoms): 130 to 2,939 s each on 8 vCPUs (AMD EPYC, Intel Xeon).", "HSE06 band edges of the host in our DFT code (80 atoms): 66 s on 16 vCPUs (AMD EPYC).", "HSE06 relaxation of the host's own cell in our DFT code (80 atoms): 94 s on 8 vCPUs (AMD EPYC).", "HSE06 band edges of the host in our DFT code (80 atoms): 434 s on 8 vCPUs (Intel Xeon).", "DD-RSH-CAM single point, with a search for lower states, in our DFT code, 2 runs (80 atoms): 325 to 3,088 s each on 8 vCPUs (AMD EPYC, Intel Xeon).", "DD-RSH-CAM relaxation, with a search for lower states, in our DFT code, 8 runs (80 atoms): 237 to 8,305 s each on 8 vCPUs (AMD EPYC, Intel Xeon).", "DD-RSH-CAM band edges of the host in our DFT code (80 atoms): 80 s on 16 vCPUs (AMD EPYC).", "DD-RSH-CAM relaxation of the host's own cell in our DFT code (80 atoms): 570 s on 8 vCPUs (Intel Xeon).", "DD-RSH-CAM band edges of the host in our DFT code (80 atoms): 540 s on 8 vCPUs (Intel Xeon).", "HSE06 single point of a reference in our DFT code, 2 runs (1 atoms): 11 to 38 s each on 8 vCPUs (AMD EPYC).", "r²SCAN single point, with a search for lower states, in our DFT code, 6 runs (80 atoms): 47 to 232 s each on 8 vCPUs (AMD EPYC, Intel Xeon).", "r²SCAN single point of a reference in our DFT code, 2 runs (1 atoms): 3 to 4 s each on 8 vCPUs (AMD EPYC).", "G₀W₀ of the host in our DFT code (80 atoms): 156 s on 16 vCPUs (Intel Xeon).", "G₀W₀ of a doped supercell in our DFT code, 2 runs (80 atoms): 58 to 119 s each on 16 vCPUs (AMD EPYC, Intel Xeon)."]}